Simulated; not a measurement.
{"formula": "Ca2NiCu3Sn4", "space_group": "P-4m2", "property": "electric field gradients and quadrupole couplings", "method": {"name": "r²SCAN", "program": "dft", "known_error": "In our tests on 74 crystals, 83 quadrupole couplings of various elements lay typically 10% from the measured ones, and within 25% four times in five, though small ones can be far off."}, "notes": ["The gradients are for atoms at rest. Vzz is the tensor's principal value of largest size. A coupling is the size of eQVzz/h, for the isotope's tabulated quadrupole moment Q (Stone, IAEA, INDC(NDS)-0833, 2021). A site's number counts its element's sites in the structure's order.", "Spin–orbit coupling is left out, which can move the gradients at and beside Sn. In our tests it moved some heavy elements' by next to nothing, and Bi's in Bi₂Se₃ by over half."], "caution": "Some of these results are doubtful; see the notes after them.", "values": {"sites": {"Ca": {"Vzz_1e21_V_per_m2": 0.63, "asymmetry": 0.48, "isotope": "43Ca", "quadrupole_coupling_size_MHz": 0.624, "highest_NQR_line_MHz": 0.13}, "Ni": {"Vzz_1e21_V_per_m2": null}, "Cu1": {"Vzz_1e21_V_per_m2": 0.72, "asymmetry": 0.0, "Vzz_axis": "along c", "isotope": "63Cu", "quadrupole_coupling_size_MHz": 3.82, "highest_NQR_line_MHz": 1.91}, "Cu2": {"Vzz_1e21_V_per_m2": -0.84, "asymmetry": 0.11, "Vzz_axis": "along c (towards a neighbouring Sn)", "isotope": "63Cu", "quadrupole_coupling_size_MHz": 4.45, "highest_NQR_line_MHz": 2.23}, "Sn1": {"Vzz_1e21_V_per_m2": -13.8, "asymmetry": 0.0}, "Sn2": {"Vzz_1e21_V_per_m2": -13.8, "asymmetry": 0.0}, "Sn3": {"Vzz_1e21_V_per_m2": -2.83, "asymmetry": 0.22}}}, "structure": {"cell": {"a": 4.425, "c": 10.598}, "sites": [["Ca", "2g", 0, 0.5, 0.2354], ["Ni", "1a", 0, 0, 0], ["Cu", "1b", 0.5, 0.5, 0], ["Cu", "2g", 0, 0.5, 0.6395], ["Sn", "1c", 0.5, 0.5, 0.5], ["Sn", "1d", 0, 0, 0.5], ["Sn", "2g", 0, 0.5, 0.8795]], "relaxed_in": "r²SCAN", "starting_structure": "a calculated one from the Alexandria database"}, "ground_state": {"method": "r²SCAN", "program": "dft", "energy_above_hull_meV_per_atom": 45, "magnetic_order": "none"}, "notes_on_the_results": {"notes": ["In 10²¹ V/m², Vzz comes out as −0.07 (asymmetry 0.00) at Ni. That isn't given as a value, since it changes much with the k-points.", "At Cu1, a coarser mesh of k-points changes the gradient by 6%.", "At Cu2, a coarser mesh of k-points changes the gradient by 6%.", "By Löwdin's projections, Cu1's d orbitals hold 9.74 electrons, and dxy + dx²−y² − (dxz + dyz)/2 − dz² is −0.01, with z along the axis of Vzz; Cu2's d orbitals hold 9.75 electrons, and dxy + dx²−y² − (dxz + dyz)/2 − dz² is 0.00, with z along the axis of Vzz. These counts move charge from anions to cations, so they compare only between sites with like neighbours, and to about 0.03 electron. A positive imbalance makes Vzz more positive, but uneven p orbitals, which aren't counted, often outweigh it.", "At Ca, Sn1, Sn2 and Sn3, a coarser mesh of k-points may change the gradient by up to a quarter, or by 0.04 × 10²¹ V/m² where it is small."]}, "run_times": {"this_property": ["r²SCAN single point with electric field gradients, 2 runs (10 atoms): 37 s (968 k-points) and 52 s (1,960 k-points) on 16 vCPUs (Intel Xeon).", "r²SCAN single point (10 atoms, 432 k-points): 1.7 min on 4 vCPUs (Intel Xeon).", "Together these used 31 vCPU-minutes."]}}